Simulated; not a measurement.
{"film": "amorphous As₂Se₃", "gas": "H₂", "bond": "As–As", "reaction": "As–As + H₂ → As–H + H–As", "method": "Plane-wave PAW DFT in VASP 6.6.1, at Γ, in fixed periodic cells with one molecule and no spin. The learned potential PET-MAD, with D3(BJ), proposed paths from each bond's roomiest sides, chose the bonds that DFT repeats, and chose the optimiser's steps. r²SCAN+rVV10 converged every minimum and saddle on its own forces at 400 eV, and relaxed down both sides of each saddle. Vibrations, and the energies that an outcome or a doubt quotes, are also at those settings. The other energies are single points at those structures, at 600 eV and with harder PAW datasets for most non-metals, in r²SCAN+rVV10, r²SCAN, rev-vdW-DF2 and PBE0-D3(BJ), of which the last three may prefer other structures. The top and the products were also tried as a triplet and with opposed spins, in r²SCAN+rVV10.", "cells": "The film is modelled by 6 periodic cells, with no surface, which were chosen from 10 for a low energy and a wide gap. First a learned NEP potential quenched them from the melt at a median of about 0.5 K/ps under 0.3 GPa, and the learned PET-MAD-S 1.6 annealed those. r²SCAN, in an earlier build of our DFT code, then aged each by keeping whichever of over 100 local disturbances lowered it, and r²SCAN+rVV10 relaxed it to zero stress. This record uses 5 of them, with their atoms relaxed again in VASP.", "atoms_in_a_cell": {"As": 42, "Se": 63}, "check_against_measurements": "These reactions missed our check against the literature, which is thin, and covers only H₂O and H₂ at Si–O, Ge–O, Si–Si and Si–N. With zero-point energies, r²SCAN+rVV10's lowest energies of reaction were 0.5 to 1.6 eV under four measured enthalpies, in silica, a sodium silicate and amorphous silicon, with one sign right. That mean error of 1.1 eV, or 530% of their size, misses both our first mark of 35% and the looser 0.3 eV that replaced it. Looking afterwards, we found each measured value between our lowest and typical ones, so these quickly made cells' most strained bonds are probably weaker than those that such measurements see. Only two of three measured orders were right, as H₂ came out harder to free from silicon than from its nitride. Two barriers met their mark of 25% on average, which says little: H₂'s release from silicon was 36% too high, and SiO₂'s typical barrier for H₂O matched a value that a model only extrapolates from the growth of cracks.", "known_errors": "In 14 such reactions of small molecules, all four functionals put the top too low against CCSD(T), by 0.16 to 0.23 eV on average (12 to 18%). So their agreement doesn't bound the error, and a rate may be 10³ to 10⁴ times too high at 25 °C, though tunnelling would raise the true one. Their energies of reaction were 0.03 to 0.05 eV off (4 to 8%). At 26 bonds in films, none of them a sulphide or selenide, our second DFT code agreed in r²SCAN+rVV10 to about 0.01 eV (1 to 2%). So did a 2×2×2 mesh, but for In₂O₃ and silicon's Si–Si, where it was 0.05 to 0.08 eV higher (3 to 13%). The search can miss the molecule's lowest pose near a bond, which leaves a barrier too low. The rest is by the learned potential. In a cell twice as wide, tops moved by 0.05 eV on average (3%) and products by 0.08 eV (13%), mostly down. The choice of random bonds leaves a typical value unsure by about 0.2 eV (11% of a top, and 27% of an energy of reaction), and a lowest value depends on these cells' few most strained bonds. In eight cases of silicon's compounds with no metal, a search with twice the effort moved no lowest or median top or energy of reaction by over 0.07 eV (7% of their mean size).", "definitions": "The molecule H–Y splits across one of the film's bonds M–X, to give M–Y and X–H. Here M is As, X is As, and Y is the molecule's other H. Energies over the free gas include the strain of making room in a cell of fixed volume, which a surface would spare, and which can outweigh the bonds' own energies in a dense film or for a large molecule. The molecule reacts alone, inside the film. A second molecule, a surface, a charge or a radical can lower the barrier greatly. Other reactions, as where H goes to an atom that isn't bonded to M, weren't searched, and may be easier or end lower. These products too may lie lower once they have moved further apart. The top is the path's highest saddle, and the barrier counts from the lowest minimum found before it, which is usually the intact molecule near the bond or bound to M. Its way through the film to that minimum isn't included, and may be the slower step. The potential also proposed other forms of the molecule and of the products near the path's two ends, and the ways between those and the path weren't followed. The energy of reaction is that of the products' lowest form found. Where the film relaxed lower once the gas was taken away, energies count from that. Rates are for one bond, by harmonic transition-state theory, with no tunnelling or back reaction. Only the molecule, M, X and X's own H vibrate, none more softly than 60 cm⁻¹. A prefactor goes with the barrier as given, and so holds the zero-point term. The rate at 1 bar is the rate once there times the chance that a molecule is there, in equilibrium with an ideal gas, and free energies have each gas at 1 bar. The film needn't last at these temperatures.", "search": "The cells have 36 such bonds, counting each from both ends. The potential searched 32 at random, and 4 more whose tops or products were their cell's lowest in a quicker look at the rest. At the random ones it found products that didn't last at 13, other bonds reacting too or instead at 13, a saddle at 5 and no path at 1. Those counts aren't DFT's. At each bond with a barrier the potential then tried eight more poses of the intact molecule, and any in which the film had moved far or settled was passed over. DFT relaxed the lowest if it looked likely to add at least 0.08 eV and a tenth to the barrier, beyond any lasting change of the film at the path's start. ", "summary_eV": {"the lowest top over the free gas": {"r²SCAN+rVV10": 1.77, "r²SCAN": 1.89, "rev-vdW-DF2": 1.63, "PBE0-D3(BJ)": 1.81}, "the barrier at the bond with the lowest top": {"r²SCAN+rVV10": 1.87, "r²SCAN": 1.9, "rev-vdW-DF2": 1.72, "PBE0-D3(BJ)": 1.95}, "the lowest energy of reaction": {"r²SCAN+rVV10": 0.15, "r²SCAN": 0.21, "rev-vdW-DF2": 0.27, "PBE0-D3(BJ)": 0.12}, "a typical top over the free gas": {"r²SCAN+rVV10": 1.86, "r²SCAN": 1.97, "rev-vdW-DF2": 1.71, "PBE0-D3(BJ)": 1.9, "note": "It's over 2 bonds. The potential found a path of this reaction's own at only 5 of 32 random bonds."}, "a typical barrier": {"r²SCAN+rVV10": 1.87, "r²SCAN": 1.89, "rev-vdW-DF2": 1.71, "PBE0-D3(BJ)": 1.96, "note": "It's over 2 bonds. The potential found a path of this reaction's own at only 5 of 32 random bonds."}, "a typical energy of reaction": {"r²SCAN+rVV10": 0.51, "r²SCAN": 0.6, "rev-vdW-DF2": 0.51, "PBE0-D3(BJ)": 0.32, "note": "It's over 2 bonds. The potential found a path of this reaction's own at only 5 of 32 random bonds."}}, "methods_agree_on": {"the sign of the lowest energy of reaction": true, "the sign of a typical energy of reaction": true, "the order of the bonds' tops": false, "the order of their energies of reaction": true}, "bonds": [{"cell": 1, "atoms_M_and_X": [2, 36], "chosen_for": "being typical", "no_result": "r²SCAN+rVV10 gave no result here. The products fell back."}, {"cell": 1, "atoms_M_and_X": [36, 5], "chosen_for": "a low top and being typical", "outcome": "The path has one saddle.", "over_the_free_gas_and_the_bare_film_eV": {"before the top": {"r²SCAN+rVV10": 0.09, "r²SCAN": 0.19, "rev-vdW-DF2": 0.1, "PBE0-D3(BJ)": 0.02}, "top": {"r²SCAN+rVV10": 1.96, "r²SCAN": 2.06, "rev-vdW-DF2": 1.8, "PBE0-D3(BJ)": 1.99}, "products": {"r²SCAN+rVV10": 0.63, "r²SCAN": 0.71, "rev-vdW-DF2": 0.6, "PBE0-D3(BJ)": 0.42}}, "barrier_eV": {"r²SCAN+rVV10": 1.87, "r²SCAN": 1.87, "rev-vdW-DF2": 1.7, "PBE0-D3(BJ)": 1.98}, "r²SCAN+rVV10": {"zero-point_energies_to_add_eV": {"before the top": 0.08, "top": 0.05, "products": 0.14}, "top's_imaginary_wavenumber_with_the_rest_of_the_film_held_per_cm": 286, "bare_film": {"M's_neighbours_Å": "Se 2.41, As 2.51, As 2.53", "X's_neighbours_Å": "Se 2.41, Se 2.41, As 2.51", "angles_at_X_from_M_degrees": [89, 107], "distances_Å": {"M–X": 2.51}, "Bader_charges": {"M": 0.18, "X": 0.4}, "gap_at_Γ_eV": {"r²SCAN+rVV10": 1.53, "PBE0-D3(BJ)": 2.72}}, "before the top": {"distances_Å": {"M–X": 2.51, "M–Y": 6.22, "Y–H": 0.75, "X–H": 6.71}, "Bader_charges": {"M": 0.18, "X": 0.4, "Y": 0.0, "H": -0.02}, "Y's_neighbours_Å": "H 0.75", "gap_at_Γ_eV": {"r²SCAN+rVV10": 1.53, "PBE0-D3(BJ)": 2.72}}, "top": {"distances_Å": {"M–X": 2.51, "M–Y": 2.84, "Y–H": 1.23, "X–H": 1.64}, "Bader_charges": {"M": 0.17, "X": 0.5, "Y": 0.05, "H": -0.24}, "other_bonds_changed": {"made": {"Se–H(Y)": 1}}, "gap_at_Γ_eV": {"r²SCAN+rVV10": 1.06, "PBE0-D3(BJ)": 2.12}}, "products": {"distances_Å": {"M–X": 3.88, "M–Y": 1.53, "Y–H": 3.47, "X–H": 1.54}, "Bader_charges": {"M": 0.43, "X": 0.6, "Y": -0.22, "H": -0.22}, "Y's_neighbours_Å": "As 1.53", "gap_at_Γ_eV": {"r²SCAN+rVV10": 1.51, "PBE0-D3(BJ)": 2.71}}, "atoms_about_M_at_the_top_Å": "As(M) 0.00 0.00 0.00; Se 2.22 -0.37 -0.79; H(H) -1.44 1.51 1.32; As(X) -0.03 2.29 1.03; As 0.08 -1.34 2.12; H(Y) -2.47 1.20 0.72; Se -1.08 3.24 -0.96; Se -2.25 -1.02 2.63; Se -3.99 1.53 0.56; Se 2.39 3.99 0.65; As -3.30 3.76 -0.23; As -3.32 2.30 3.01", "rates": {"25 °C": {"log10_prefactor_per_s": 12.7, "log10_rate_once_there_per_s": -18.8, "log10_rate_at_1_bar_per_s": -26.2, "its_range_over_the_methods": [-27.9, -23.5], "free_energy_of_reaction_eV": 1.06}, "400 °C": {"log10_prefactor_per_s": 12.0, "log10_rate_once_there_per_s": -2.0, "log10_rate_at_1_bar_per_s": -7.8, "its_range_over_the_methods": [-8.6, -6.6], "free_energy_of_reaction_eV": 1.52}, "900 °C": {"log10_prefactor_per_s": 11.7, "log10_rate_once_there_per_s": 3.7, "log10_rate_at_1_bar_per_s": -1.5, "its_range_over_the_methods": [-2.0, -0.9], "free_energy_of_reaction_eV": 2.12}}}}, {"cell": 5, "atoms_M_and_X": [8, 15], "chosen_for": "a low top", "outcome": "The path has one saddle. With the rest of the film held, the reacting atoms have no unstable vibration at the top, so their softest stands in for it, and any rate is rougher. The products' lowest form is 0.17 eV under the path's own end.", "over_the_free_gas_and_the_bare_film_eV": {"before the top": {"r²SCAN+rVV10": -0.03, "r²SCAN": 0.06, "rev-vdW-DF2": -0.02, "PBE0-D3(BJ)": -0.09}, "top": {"r²SCAN+rVV10": 1.86, "r²SCAN": 1.94, "rev-vdW-DF2": 1.54, "PBE0-D3(BJ)": 2.13}, "products": {"r²SCAN+rVV10": 0.76, "r²SCAN": 0.83, "rev-vdW-DF2": 0.74, "PBE0-D3(BJ)": 0.64}}, "barrier_eV": {"r²SCAN+rVV10": 1.89, "r²SCAN": 1.88, "rev-vdW-DF2": 1.56, "PBE0-D3(BJ)": 2.22}, "r²SCAN+rVV10": {"zero-point_energies_to_add_eV": {"before the top": 0.07, "top": 0.08, "products": 0.14}, "bare_film": {"M's_neighbours_Å": "Se 2.40, Se 2.44, As 2.54", "X's_neighbours_Å": "Se 2.41, Se 2.44, As 2.54", "angles_at_X_from_M_degrees": [84, 99], "distances_Å": {"M–X": 2.54}, "Bader_charges": {"M": 0.36, "X": 0.33}, "gap_at_Γ_eV": {"r²SCAN+rVV10": 1.4, "PBE0-D3(BJ)": 2.58}}, "before the top": {"distances_Å": {"M–X": 2.53, "M–Y": 6.16, "Y–H": 0.75, "X–H": 4.67}, "Bader_charges": {"M": 0.36, "X": 0.33, "Y": -0.03, "H": 0.0}, "Y's_neighbours_Å": "H 0.75", "gap_at_Γ_eV": {"r²SCAN+rVV10": 1.39, "PBE0-D3(BJ)": 2.56}}, "top": {"distances_Å": {"M–X": 4.38, "M–Y": 2.97, "Y–H": 0.76, "X–H": 2.3}, "Bader_charges": {"M": 0.4, "X": 0.36, "Y": -0.04, "H": -0.01}, "other_bonds_changed": {"made": {"As(X)–Se": 1}}, "gap_at_Γ_eV": {"r²SCAN+rVV10": 0.22, "PBE0-D3(BJ)": 0.87}}, "products": {"distances_Å": {"M–X": 4.0, "M–Y": 1.54, "Y–H": 2.06, "X–H": 1.55}, "Bader_charges": {"M": 0.6, "X": 0.59, "Y": -0.23, "H": -0.25}, "Y's_neighbours_Å": "As 1.54", "gap_at_Γ_eV": {"r²SCAN+rVV10": 1.39, "PBE0-D3(BJ)": 2.58}}, "atoms_about_M_at_the_top_Å": "As(M) 0.00 0.00 0.00; Se -0.81 1.36 -1.76; Se -0.55 -2.12 -1.08; As -2.00 0.52 1.73; H(Y) 2.71 -1.04 0.65; H(H) 3.08 -0.55 0.19; As 1.76 -2.90 -0.82; Se 2.25 2.75 0.17; As 2.97 0.76 2.75; As(X) 4.13 1.36 -0.54; Se 5.11 1.10 1.63; Se 5.79 3.12 -1.56", "rates": {"25 °C": {"log10_prefactor_per_s": 11.9, "log10_rate_once_there_per_s": -20.0, "log10_rate_at_1_bar_per_s": -25.1, "its_range_over_the_methods": [-29.6, -19.6], "free_energy_of_reaction_eV": 1.19}, "400 °C": {"log10_prefactor_per_s": 11.9, "log10_rate_once_there_per_s": -2.3, "log10_rate_at_1_bar_per_s": -7.0, "its_range_over_the_methods": [-9.0, -4.6], "free_energy_of_reaction_eV": 1.66}, "900 °C": {"log10_prefactor_per_s": 11.8, "log10_rate_once_there_per_s": 3.7, "log10_rate_at_1_bar_per_s": -0.8, "its_range_over_the_methods": [-1.9, 0.6], "free_energy_of_reaction_eV": 2.28}}}, "doubts": ["Some of these results are doubtful; see the notes after them."], "notes_on_the_results": {"doubts": ["At the top, the gap nearly closes, so a single determinant may be unreliable."]}}, {"cell": 5, "atoms_M_and_X": [29, 41], "chosen_for": "a low top and being typical", "no_result": "r²SCAN+rVV10 gave no result here. The search hadn't ended after 129 DFT calculations."}, {"cell": 5, "atoms_M_and_X": [41, 29], "chosen_for": "low products", "outcome": "The path has one saddle. With the rest of the film held, the reacting atoms have no unstable vibration at the top, so their softest stands in for it, and any rate is rougher. The products' lowest form is 0.18 eV under the path's own end.", "over_the_free_gas_and_the_bare_film_eV": {"before the top": {"r²SCAN+rVV10": 0.07, "r²SCAN": 0.16, "rev-vdW-DF2": 0.05, "PBE0-D3(BJ)": 0.0}, "top": {"r²SCAN+rVV10": 1.81, "r²SCAN": 1.89, "rev-vdW-DF2": 1.62, "PBE0-D3(BJ)": 2.05}, "products": {"r²SCAN+rVV10": 0.15, "r²SCAN": 0.21, "rev-vdW-DF2": 0.27, "PBE0-D3(BJ)": 0.12}}, "barrier_eV": {"r²SCAN+rVV10": 1.74, "r²SCAN": 1.73, "rev-vdW-DF2": 1.58, "PBE0-D3(BJ)": 2.05}, "r²SCAN+rVV10": {"zero-point_energies_to_add_eV": {"before the top": 0.08, "top": 0.08, "products": 0.14}, "bare_film": {"M's_neighbours_Å": "Se 2.38, Se 2.42, As 2.54", "X's_neighbours_Å": "Se 2.41, Se 2.43, As 2.54", "angles_at_X_from_M_degrees": [84, 114], "distances_Å": {"M–X": 2.54}, "Bader_charges": {"M": 0.32, "X": 0.35}, "gap_at_Γ_eV": {"r²SCAN+rVV10": 1.4, "PBE0-D3(BJ)": 2.58}}, "before the top": {"distances_Å": {"M–X": 2.54, "M–Y": 5.72, "Y–H": 0.75, "X–H": 5.1}, "Bader_charges": {"M": 0.32, "X": 0.35, "Y": -0.01, "H": -0.02}, "Y's_neighbours_Å": "H 0.75", "gap_at_Γ_eV": {"r²SCAN+rVV10": 1.37, "PBE0-D3(BJ)": 2.54}}, "top": {"distances_Å": {"M–X": 3.45, "M–Y": 2.02, "Y–H": 0.83, "X–H": 2.04}, "Bader_charges": {"M": 0.37, "X": 0.39, "Y": -0.07, "H": -0.02}, "gap_at_Γ_eV": {"r²SCAN+rVV10": 0.72, "PBE0-D3(BJ)": 1.64}}, "products": {"distances_Å": {"M–X": 3.38, "M–Y": 1.53, "Y–H": 4.74, "X–H": 1.53}, "Bader_charges": {"M": 0.57, "X": 0.58, "Y": -0.23, "H": -0.2}, "Y's_neighbours_Å": "As 1.53", "gap_at_Γ_eV": {"r²SCAN+rVV10": 1.48, "PBE0-D3(BJ)": 2.69}}, "atoms_about_M_at_the_top_Å": "As(M) 0.00 0.00 0.00; H(Y) 1.12 1.36 0.99; Se -1.32 0.04 2.00; Se -1.63 -0.39 -1.71; H(H) 1.79 0.99 1.33; As(X) 3.41 0.07 0.50; As -0.81 2.32 2.60; Se 1.24 2.23 3.96; Se 4.22 2.33 0.76; Se 4.62 -1.10 2.17", "rates": {"25 °C": {"log10_prefactor_per_s": 11.9, "log10_rate_once_there_per_s": -17.5, "log10_rate_at_1_bar_per_s": -24.5, "its_range_over_the_methods": [-28.5, -21.3], "free_energy_of_reaction_eV": 0.58}, "400 °C": {"log10_prefactor_per_s": 11.6, "log10_rate_once_there_per_s": -1.5, "log10_rate_at_1_bar_per_s": -7.2, "its_range_over_the_methods": [-8.9, -5.7], "free_energy_of_reaction_eV": 1.03}, "900 °C": {"log10_prefactor_per_s": 11.4, "log10_rate_once_there_per_s": 3.9, "log10_rate_at_1_bar_per_s": -1.2, "its_range_over_the_methods": [-2.2, -0.4], "free_energy_of_reaction_eV": 1.62}}}, "doubts": ["Some of these results are doubtful; see the notes after them."], "notes_on_the_results": {"doubts": ["The path's stretches weren't all joined by saddles' own descents, so it may have a further hump."]}}, {"cell": 5, "atoms_M_and_X": [42, 14], "chosen_for": "being typical", "outcome": "The path has one saddle. The barrier counts from another minimum of the molecule's, which lies 0.25 eV under the path's start. That minimum was found close by in another search, which may not be among these runs. The products' lowest form is 0.06 eV under the path's own end.", "over_the_free_gas_and_the_bare_film_eV": {"before the top": {"r²SCAN+rVV10": -0.09, "r²SCAN": -0.01, "rev-vdW-DF2": -0.09, "PBE0-D3(BJ)": -0.14}, "top": {"r²SCAN+rVV10": 1.77, "r²SCAN": 1.89, "rev-vdW-DF2": 1.63, "PBE0-D3(BJ)": 1.81}, "products": {"r²SCAN+rVV10": 0.39, "r²SCAN": 0.49, "rev-vdW-DF2": 0.41, "PBE0-D3(BJ)": 0.23}}, "barrier_eV": {"r²SCAN+rVV10": 1.87, "r²SCAN": 1.9, "rev-vdW-DF2": 1.72, "PBE0-D3(BJ)": 1.95}, "r²SCAN+rVV10": {"zero-point_energies_to_add_eV": {"before the top": 0.07, "top": 0.05, "products": 0.15}, "top's_imaginary_wavenumber_with_the_rest_of_the_film_held_per_cm": 443, "bare_film": {"M's_neighbours_Å": "Se 2.39, Se 2.43, As 2.54", "X's_neighbours_Å": "Se 2.40, Se 2.43, As 2.54", "angles_at_X_from_M_degrees": [86, 96], "distances_Å": {"M–X": 2.54}, "Bader_charges": {"M": 0.36, "X": 0.36}, "gap_at_Γ_eV": {"r²SCAN+rVV10": 1.4, "PBE0-D3(BJ)": 2.58}}, "before the top": {"distances_Å": {"M–X": 2.54, "M–Y": 4.73, "Y–H": 0.75, "X–H": 5.23}, "Bader_charges": {"M": 0.36, "X": 0.36, "Y": 0.0, "H": -0.03}, "Y's_neighbours_Å": "H 0.75", "gap_at_Γ_eV": {"r²SCAN+rVV10": 1.4, "PBE0-D3(BJ)": 2.58}}, "top": {"distances_Å": {"M–X": 3.03, "M–Y": 1.99, "Y–H": 0.92, "X–H": 1.83}, "Bader_charges": {"M": 0.38, "X": 0.45, "Y": -0.06, "H": -0.06}, "gap_at_Γ_eV": {"r²SCAN+rVV10": 1.28, "PBE0-D3(BJ)": 2.4}}, "products": {"distances_Å": {"M–X": 3.34, "M–Y": 1.54, "Y–H": 3.95, "X–H": 1.53}, "Bader_charges": {"M": 0.59, "X": 0.58, "Y": -0.24, "H": -0.21}, "Y's_neighbours_Å": "As 1.54", "gap_at_Γ_eV": {"r²SCAN+rVV10": 1.45, "PBE0-D3(BJ)": 2.62}}, "atoms_about_M_at_the_top_Å": "As(M) 0.00 0.00 0.00; H(Y) 0.54 0.27 -1.89; Se 0.43 -2.33 -0.34; Se 2.08 1.09 0.53; H(H) 0.24 0.25 -2.76; As(X) -1.59 0.26 -2.57; As 1.61 -2.21 -2.44; Se -1.38 2.63 -2.15; As 3.23 0.79 -1.62; Se -3.57 0.46 -3.91", "rates": {"25 °C": {"log10_prefactor_per_s": 12.4, "log10_rate_once_there_per_s": -19.2, "log10_rate_at_1_bar_per_s": -23.1, "its_range_over_the_methods": [-25.1, -20.7], "free_energy_of_reaction_eV": 0.81}, "400 °C": {"log10_prefactor_per_s": 11.8, "log10_rate_once_there_per_s": -2.2, "log10_rate_at_1_bar_per_s": -6.5, "its_range_over_the_methods": [-7.4, -5.4], "free_energy_of_reaction_eV": 1.27}, "900 °C": {"log10_prefactor_per_s": 11.5, "log10_rate_once_there_per_s": 3.5, "log10_rate_at_1_bar_per_s": -0.8, "its_range_over_the_methods": [-1.3, -0.2], "free_energy_of_reaction_eV": 1.87}}}}], "run_times": ["r²SCAN+rVV10 relaxation of the film alone, in VASP, 5 runs (105 atoms): 511 to 1,523 s each on 16 vCPUs (AMD EPYC, Intel Xeon).", "a search for the reaction's paths with the learned potential PET-MAD and D3(BJ), 5 runs (107 atoms): 1,173 to 4,789 s each on 8 vCPUs (AMD EPYC, Intel Xeon).", "r²SCAN+rVV10 search for the saddle and its two sides, in VASP, with the learned potential PET-MAD choosing the steps, 6 runs (107 atoms): 3,784 to 28,915 s each on 16 vCPUs (AMD EPYC, Intel Xeon).", "r²SCAN+rVV10 relaxation of the products, in VASP, with the learned potential PET-MAD choosing the steps, 6 runs (107 atoms): 541 to 1,345 s each on 16 vCPUs (AMD EPYC, Intel Xeon).", "r²SCAN+rVV10 relaxation of the film once the gas is taken out, in VASP, with the learned potential PET-MAD choosing the steps, 4 runs (105 atoms): 611 to 949 s each on 16 vCPUs (AMD EPYC, Intel Xeon).", "a search for the molecule's other poses with the learned potential PET-MAD and D3(BJ), 4 runs (107 atoms): 31 to 65 s each on 4 vCPUs (AMD EPYC, Intel Xeon).", "single points in r²SCAN+rVV10, then rev-vdW-DF2, then r²SCAN, then PBE0-D3(BJ), in VASP, 15 runs (2 to 107 atoms): 162 to 10,196 s each on 16 vCPUs (AMD EPYC, Intel Xeon).", "r²SCAN+rVV10 vibrations of the reacting atoms, by finite differences, in VASP, 16 runs (105 to 107 atoms): 1,299 to 4,013 s each on 16 vCPUs (AMD EPYC, Intel Xeon).", "r²SCAN+rVV10 single points with no spin, opposed spins and as a triplet, in VASP, 8 runs (107 atoms): 833 to 3,001 s each on 16 vCPUs (AMD EPYC, Intel Xeon).", "r²SCAN+rVV10 single points with no spin, as a triplet and with opposed spins on the triplet's largest moments, in VASP, 2 runs (107 atoms): 1,902 to 3,074 s each on 16 vCPUs (AMD EPYC).", "r²SCAN+rVV10 relaxation and vibrations of the free gas, in VASP (2 atoms): 198 s on 16 vCPUs (AMD EPYC)."]}